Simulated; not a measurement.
{"formula": "Ag2SnTe2Se", "space_group": "Cmc2_1", "property": "point defect", "of": {"defect": "F on Te's site"}, "method": {"name": "HSE06 supercell at one k-point, with the atoms held where r²SCAN+rVV10 left them after a search in PBEsol, and corrected for its size", "program": "VASP 6.6.1, with our DFT code for the band gap and the permittivities, and pydefect 0.10.1 for the correction"}, "notes": ["Charges from +1 to −1 were calculated, in a supercell of 48 atoms whose images lie 10.5 Å apart. There, at one mean-value k-point, away from Γ, VASP relaxed eleven defect structures with PBEsol, and then, with r²SCAN+rVV10, the best at each charge that the defect held. A relaxation stops, often at its first step in the second functional, once it is predicted to gain under 4 meV more in the first or 8 meV in the second, and that gain is counted. One that runs out of steps may have up to 50 meV left. The size correction (after Kumagai and Oba) uses a static permittivity of 12.0 to 14.3 by axis, from our DFT code's perturbation theory with r²SCAN. That functional gives this crystal a direct gap of only 0.20 eV, so the permittivity is a rough one, from a coarse k-mesh that avoids the points of high symmetry.", "Only the nearest neighbours are listed, so longer bonds may be left out.", "The remaining notes are on the crystal's structure and ground state.", "The ground state's two gaps alone don't show whether spin–orbit coupling has inverted the bands.", "r²SCAN+rVV10 puts Cu's and Ag's filled d levels too high, so such a compound's gap is typically 0.6 to 1.1 eV too narrow, and can close."], "caution": "Some of these results are doubtful; see the notes after them.", "values": {"host_band_gap_eV": 0.54, "stable_charges": null, "transition_levels": [{"charges": "+1/-1", "above_valence_band_eV": null, "below_conduction_band_eV": null}]}, "structure": {"cell": {"a": 13.449, "b": 7.629, "c": 7.246}, "sites": [["Ag", "8b", 0.1559, 0.1683, 0], ["Sn", "4a", 0, 0.3402, 0.494], ["Te", "8b", 0.1681, 0.1746, 0.379], ["Se", "4a", 0, 0.3385, 0.8631]], "relaxed_in": "r²SCAN+rVV10", "starting_structure": "a calculated one from the Alexandria database"}, "ground_state": {"method": "r²SCAN+rVV10", "program": "our DFT code", "energy_above_hull_meV_per_atom": 58, "magnetic_order": "none"}, "notes_on_the_results": {"notes": ["VASP then ran HSE06 on two of the defect's structures and on the perfect cell, with the atoms held. Those are the states that were stable in r²SCAN or might become so, and the hybrid hasn't tested any other charge. The valence-band top is the perfect cell's highest level, moved by r²SCAN's step from its k-point to the true top, and the gap of 0.5 eV is HSE06's by our DFT code. These values leave out spin–orbit coupling, which narrows the ground state's gap by 0.09 eV.", "As the Fermi level rises through the gap, the defect's charge seems to go from +1 to −1. (+1/−1) isn't settled: at a charge of 0, not every starting structure settled in the search for a distortion that traps its electron. Whatever that state's energy, the charges +1 and −1 cross 0.48 eV above the valence-band top and 0.05 eV below the conduction-band bottom, so the donor level is at least that deep. The charge of −1 may not be stable at all, since the state at a charge of 0 may lie lower.", "Counting from the valence-band top, the study from r²SCAN+rVV10's energies, in the same gap, has (+1/−1) unsettled at 0.32 eV.", "At a charge of +1, it has 1 Sn at 1.97 Å, where Te had 1 Sn at 2.72 Å and 3 Ag at 2.75 to 2.79 Å (of which 3 Ag are now 3.55 to 3.86 Å away), and lies 1.0 Å off the site. At a charge of −1, it has 1 Sn at 2.06 Å and 1 Ag at 2.38 Å, where Te had 1 Sn at 2.72 Å and 3 Ag at 2.75 to 2.79 Å (of which 2 Ag are now 4.30 to 4.88 Å away), and lies 1.7 Å off the site, and one Sn atom has moved 0.9 Å towards the defect's site.", "Not every starting structure settled in the search for a distortion that traps an electron at a charge of +1, so a lower state at a charge of 0 may have been missed."], "on_the_method": {"known_error": "Twenty donors' levels were 0.13 eV from measured ones on average, but the eight deeper than 0.1 eV were 0.3 off and the worst 1.2."}}, "run_times": {"this_property": ["Our DFT code, r²SCAN single point, 2 runs (12 atoms): 32 s (36 k-points) and 43 s (5×5×5 k-mesh) on 4 vCPUs (Intel Xeon).", "Our DFT code, r²SCAN single point with band energies, 2 runs (12 atoms, 72 k-points): 37 s (bands at 11 k-points) and 3.5 min (bands at 76 k-points) on 4 vCPUs.", "Our DFT code, HSE06 single point with band energies, 2 runs (12 atoms, 48 k-points): 4.6 min (bands at 2 k-points) and 5.1 min (bands at 4 k-points) on 16 vCPUs (AMD EPYC).", "Our DFT code, HSE06 single point (12 atoms, 48 k-points): 3.4 min on 16 vCPUs (AMD EPYC).", "Our DFT code, r²SCAN single point with band energies (12 atoms, 64 k-points, bands at 4 k-points): 21 s on 4 vCPUs (AMD EPYC).", "Our DFT code, r²SCAN DFPT permittivity and Born charges with their ground state (12 atoms, 3×3×3 k-mesh): 3.4 min on 16 vCPUs (AMD EPYC).", "Our DFT code, r²SCAN DFPT Γ-point phonons with their ground state (12 atoms, 3×3×3 k-mesh): 40 min on 16 vCPUs (AMD EPYC).", "pydefect, finite-size charge corrections, 15 runs: 2 to 4 s each on 4 vCPUs (AMD EPYC), summing to 33 s.", "Its runs, timed or not, include those on the perfect crystal, and the semilocal search for the defect's structures."]}}